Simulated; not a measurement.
{"formula": "ZrTi2O6", "space_group": "Cm", "property": "quasiparticle band gap", "method": {"name": "G₀W₀ from r²SCAN with the DFT code's correction for the incomplete basis, without phonons or spin–orbit coupling, but for the values that name the coupling", "program": "The DFT code, with the basis correction from", "known_error": "In our tests on 28 compounds of Ti, V or Cr, G₀W₀ from r²SCAN with the basis correction and the self-energy's diagonal alone missed 9 measured band gaps by 0.3 eV on average (by 6% in the median) and by 0.9 at worst, and was too wide in 7 and too narrow in 2. It lay from 0.27 eV below to 2.61 eV above the 19 measured optical gaps, which excitons can lower, and differed from them by 32% in the median. Spin–orbit coupling was included in 24 of those tests."}, "notes": ["For the gap with spin–orbit coupling, each band edge is moved as the coupling moves it in r²SCAN.", "Excitons absorb light below this gap: by some tens of meV in a covalent semiconductor, by up to several tenths of an eV in an oxide, and by 1 to 4 eV where molecular ions or separate groups, such as NO₂⁻ or VO₄³⁻, hold them.", "Coordinates of k are in the reciprocal axes of the conventional cell."], "values": {"band_gap_eV": 4.75, "gap_type": "direct, or nearly so", "valence_top_at": "Γ", "conduction_bottom_at": "Γ", "least_direct_gap_eV": 4.75, "numerical_error_eV": 0.25, "quasiparticle_weight_at_valence_top": 0.75, "quasiparticle_weight_at_conduction_bottom": 0.74, "gap_between_the_same_states_in_r²SCAN_eV": 3.44, "gap_between_the_same_states_with_bare_exchange_eV": 16.0, "band_gap_with_spin_orbit_eV": 4.75, "least_direct_gap_with_spin_orbit_eV": 4.75}, "structure": {"cell": {"a": 9.819, "b": 3.653, "c": 6.625, "beta": 118.86}, "sites": [["Zr", "2a", 0, 0, 0], ["Ti", "2a", 0.1547, 0, 0.6007], ["Ti", "2a", 0.7991, 0, 0.3573], ["O", "2a", 0.2382, 0, 0.3471], ["O", "2a", 0.3344, 0, 0.8723], ["O", "2a", 0.6215, 0, 0.0568], ["O", "2a", 0.6812, 0, 0.5496], ["O", "2a", 0.9464, 0, 0.2632], ["O", "2a", 0.9913, 0, 0.6725]], "relaxed_in": "r²SCAN", "starting_structure": "a calculated one from the Alexandria database"}, "ground_state": {"method": "r²SCAN", "program": "dft", "energy_above_hull_meV_per_atom": 45, "band_gap_eV": 3.44, "magnetic_order": "none"}, "notes_on_the_results": {"notes": ["Other k-points, in another valley or along a flat band, lie so near an edge in energy that whether the gap is direct is too close to tell. Taken at face value, the valence band is 0.02 eV lower at a point near k = (0.71, 0.33, 0.14) than at Γ, and the conduction band is 0.04 eV higher at a point near k = (0.4, 0, 0) than at Γ.", "On 72 k-points, with the screening and the empty bands cut off at 100 eV, G₀W₀'s gap is an unconverged 4.77 eV between the final edge states. Extrapolating the mesh, from 32 and 72 points, changes that by 0.00 eV. The DFT code's own correction for the incomplete basis, taken from two further runs on that finer mesh, one without it and one with it and with the program's own choice of bands and screening cutoff, changes it by −0.01 eV. The numerical error is about ±0.25 eV, mostly from the basis. The basis's share of that error isn't measured for this crystal, but is taken as 40% of the correction, and at least 0.25 eV.", "The compact d levels of Ti converge very slowly with the basis in GW, so where they form a band edge, the gap rests on the DFT code's correction for that basis, and may be off by a few tenths of an eV. Its accuracy isn't established for Ti, where the error may be larger.", "Spin–orbit coupling changes r²SCAN's gap by under 0.02 eV.", "As is usual, this G₀W₀ takes only the self-energy's diagonal, and linearises the quasiparticle equation. The weights Z are from the runs without the basis correction.", "The DFT code gives the quasiparticle levels and their correction for the basis, and our own scripts extrapolate them in k-points and interpolate them onto a denser mesh of k-points.", "The remaining notes are on the crystal's structure and ground state.", "Another structure of this formula, one from the Materials Project in space group P1, lies 12 meV per atom below the crystal."]}, "run_times": {"this_property": ["G₀W₀@r²SCAN quasiparticle energies with their ground state (9 atoms, 32 k-points, 272 bands, 100 eV screening cutoff): 39 s on 4 vCPUs (AMD EPYC).", "G₀W₀@r²SCAN quasiparticle energies with their ground state (9 atoms, 72 k-points, 272 bands, 100 eV screening cutoff): 27 s on 16 vCPUs (AMD EPYC).", "r²SCAN single point with band energies (9 atoms, 108 k-points, bands at 28 k-points): 13 s on 4 vCPUs (AMD EPYC).", "G₀W₀@r²SCAN quasiparticle energies without the basis correction, with their ground state (9 atoms, 72 k-points, 272 bands, 100 eV screening cutoff): 1.8 min on 4 vCPUs (Intel Xeon).", "G₀W₀@r²SCAN quasiparticle energies with the basis correction, with their ground state (9 atoms, 72 k-points, 212 bands, 100 eV screening cutoff): 1.9 min on 4 vCPUs (Intel Xeon).", "r²SCAN+SOC single point with band energies (9 atoms, 108 k-points, with a search for the band edges over many further k-points): 12 s on 16 vCPUs (AMD EPYC).", "Together these used 28 vCPU-minutes."]}}